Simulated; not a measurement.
{"formula": "TiNiSn", "space_group": "F-43m", "property": "the elastic constants, and the bulk, shear and Young's moduli, in a hybrid", "method": {"name": "small strains in a hybrid, starting from the crystal as relaxed in r²SCANh", "program": "dft", "run_in": "r²SCANh", "as_run": ["The DFT code strained the relaxed crystal in r²SCANh. Its stresses are corrected for a coarse k-mesh by runs of r²SCAN."], "in_general": "The crystal is strained slightly along each independent direction, in the hybrid that relaxed it and its own magnetic order. Each cell's atoms are relaxed on a coarse k-mesh, and r²SCAN's change of stress on a fine one corrects for that, except in a magnetic or correlated insulator, or where a strain nearly closes r²SCAN's gap. The moduli are Hill's means at 0 K. The DFT code relaxes the crystal and each strained cell's atoms, and gives the stresses. Our own scripts combine them and fit the constants."}, "notes": ["The DFT code strained the relaxed crystal in r²SCANh. Its stresses are corrected for a coarse k-mesh by runs of r²SCAN."], "values": {"bulk_modulus_in_GPa": 143, "shear_modulus_in_GPa": 80, "Young's_modulus_in_GPa": 202}, "structure": {"cell": {"a": 5.885}, "sites": [["Ti", "4a", 0, 0, 0], ["Ni", "4c", 0.25, 0.25, 0.25], ["Sn", "4b", 0.5, 0.5, 0.5]], "relaxed_in": "r²SCANh", "starting_structure": "a calculated one from the Materials Project"}, "notes_on_the_results": {"notes": ["Elastic constants in GPa (atoms relaxed under strains of about 1%): C₁₁ = 256, C₁₂ = 86.2, C₄₄ = 76.5.", "A polycrystal, by Hill's mean: bulk modulus 143 GPa, shear modulus 79.8 GPa, Young's modulus 202 GPa, Poisson's ratio 0.26.", "Held at the hybrid's lattice and not its own, and with its atoms relaxed, r²SCAN gives a bulk modulus of 144 GPa and a shear modulus of 78.4 GPa."]}, "run_times": {"this_calculation": ["r²SCAN relaxation in a fixed cell for the elastic constants, 3 runs (3 atoms, 1,024 k-points): from 5 s (1 step) to 67 s (5 steps) on 4 vCPUs, summing to 2.3 min.", "r²SCANh relaxation in a fixed cell for the elastic constants, 2 runs (3 atoms, 6×6×6 k-mesh, 2 steps): 33 to 39 s each on 16 vCPUs (AMD EPYC).", "r²SCAN single point for the elastic constants, 4 runs (3 atoms): from 3 s (6×6×6 k-mesh) to 16 s (1,024 k-points) on 4 vCPUs, summing to 29 s.", "Together these used 30 vCPU-minutes."]}}